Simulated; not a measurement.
{"formula": "Tl2V8O21", "space_group": "C2/m", "property": "large polarons", "method": {"name": "r²SCAN, by Fröhlich's model and Feynman's solution of it, from the band masses, the Born charges and the vibrations at Γ", "program": "dft", "known_error": "In our tests on six simple semiconductors and halides, the electrons' coupling lay within 20% of the value that follows from measurements in five (listed by Devreese, arXiv:cond-mat/0004497) and was half of it in CuCl (whose measured phonon we took from memory), and holes, edges of d or f bands and compounds of Pb, Bi or Po weren't tested."}, "notes": ["Spin–orbit coupling is left out. Where an edge is made of the levels of Tl, other than s levels, it can change that carrier's mass severalfold, and the other values change with the mass.", "Masses are in electron masses, at the polar phonons' energy from each band edge, and α is the Fröhlich coupling. The model leaves out short-range forces, which can trap a carrier whatever its α.", "Here k is in the reciprocal vectors of the cell that is given.", "The remaining notes are on the crystal's structure and ground state.", "The gap in r²SCAN is typically 20 to 30% too narrow, by our tests."], "caution": "Some of these results are doubtful; see the notes after them.", "structure": {"cell": {"a": 15.276, "b": 3.547, "c": 14.994, "beta": 90.26}, "sites": [["Tl", "4i", 0.4738, 0, 0.6869], ["V", "4i", 0.0912, 0, 0.927], ["V", "4i", 0.1702, 0, 0.5246], ["V", "4i", 0.1915, 0, 0.732], ["V", "4i", 0.3114, 0, 0.9273], ["O", "2a", 0, 0, 0], ["O", "4i", 0.0485, 0, 0.8291], ["O", "4i", 0.0951, 0, 0.45], ["O", "4i", 0.1173, 0, 0.6267], ["O", "4i", 0.1941, 0, 0.034], ["O", "4i", 0.2153, 0, 0.8601], ["O", "4i", 0.2858, 0, 0.6882], ["O", "4i", 0.2894, 0, 0.4701], ["O", "4i", 0.3358, 0, 0.2577], ["O", "4i", 0.3816, 0, 0.0472], ["O", "4i", 0.388, 0, 0.8568]], "relaxed_in": "r²SCAN", "starting_structure": "a calculated one from the Materials Project"}, "values": {"electron_frohlich_coupling": null, "electron_polaron_binding_meV": null, "electron_polaron_mass_m_e": null, "hole_frohlich_coupling": null, "hole_polaron_binding_meV": null, "hole_polaron_mass_m_e": null, "mean_longitudinal_polar_phonon_meV": null}, "ground_state": {"method": "r²SCAN", "program": "dft", "energy_above_hull_meV_per_atom": 10, "magnetic_order": "none"}, "notes_on_the_results": {"notes": ["A vibration at Γ is imaginary, at 210i cm⁻¹, so the crystal would distort. That vibration's kinetic energy is 69% V and 31% O.", "ε∞ is 5.64. What follows is for the undistorted crystal, and leaves out any vibration that stays imaginary with the long wave's own field. By the others, 1/ε∞ − 1/ε₀, as a mean over directions, is 0.165. The longitudinal polar modes that screen most lie between 19 and 109 meV. One mean stands for them only roughly. Of all this, only ε∞ counts as a value.", "Electrons, at the zone-boundary point k = (1, 0, −0.5): the conductivity mass is 1.7, and α uses ⟨√m⟩² = 3.2. Summed over the polar modes, α is 5.13, and with a mean phonon of 52 meV the length √(ħ/2mω) is 4.8 Å. The polaron is bound by 287 meV, and its mass is 92. With the band's anisotropy, the coupling is taken to add to the polaron's mass as α = 8.81 would in a round band. By direction and band, the masses run from about 0.61 to 97 or more, so one mass stands for them only roughly. The polaron's mass is unsure, since at so strong a coupling it rises steeply with any error in α, and the carrier may trap itself. None of these numbers for the electrons counts as a value, since the crystal would distort.", "Holes, at a point near k = (0.02, 0.47, 0.05): the conductivity mass is 3.7, and α uses ⟨√m⟩² = 7.6. Summed over the polar modes, α is 7.90, and with a mean phonon of 52 meV the length √(ħ/2mω) is 3.1 Å. The polaron is bound by 495 meV, and its mass is 1200. With the band's anisotropy, the coupling is taken to add to the polaron's mass as α = 12.27 would in a round band. By direction and band, the masses run from about 1.5 to 98 or more, so one mass stands for them only roughly. The polaron's binding and mass are unsure, since so strongly coupled a carrier may well trap itself and hop, which a large polaron's model doesn't describe. None of these numbers for the holes counts as a value, since the crystal would distort.", "With so narrow a calculated gap, ε∞ and a light band's mass can be far off, and the polarons' values with them."]}, "run_times": {"this_property": ["r²SCAN DFPT Γ-point phonons, permittivity and Born charges with their ground state (31 atoms, 48 k-points, further k-points of its own for the field's response): 2.2 min on 16 vCPUs (Intel Xeon).", "r²SCAN single point with band energies, 5 runs (31 atoms, 40 k-points): from 9 s (bands at 5 k-points) to 57 s (bands at 392 k-points) on 16 vCPUs (Intel Xeon), summing to 2.3 min.", "Together these used 73 vCPU-minutes."]}}